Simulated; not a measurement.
{"formula": "ScPt3", "space_group": "Pm-3m", "property": "surface energy and work function", "of": {"face": "(1 1 0)", "termination": "half a plane of Pt, with ScPt at 1.41 Å beneath it as cut"}, "method": {"name": "r²SCAN on a slab", "program": "dft", "known_error": "In our r²SCAN tests, work functions were 0.2 eV too low on average and up to 0.7 (37 faces of 16 crystals), and five elements' mean surface energies within 21% of measurement; compounds' are untested."}, "notes": ["The surface stress is rough: in our test on one face of a metal, it went from 0.8 to 1.9 N/m with the mesh and the thickness.", "The cut leaves half of one plane on each side, and a face that ends in a whole plane can have very different values.", "The cut breaks 26.8 Pt–Pt (2.81 Å) and 26.8 Sc–Pt (2.81 Å) bonds per nm², for the two new faces together.", "The slab is bare and stoichiometric. A learned potential (PET-OMat) chose its cut and starting positions, from which r²SCAN relaxed it. A reconstruction may have been missed, and no other thickness was tried.", "The values leave out spin–orbit coupling."], "structure": {"cell": {"a": 3.978}, "sites": [["Sc", "1a", 0, 0, 0], ["Pt", "3c", 0, 0.5, 0.5]], "relaxed_in": "r²SCAN", "starting_structure": "a measured one from the Crystallography Open Database", "slab": {"atoms": 48, "thickness_A": 16.9, "surface_cell": {"a": 5.63, "b": 7.96, "gamma": 90.0}}}, "values": {"surface_energy_J_per_m2": 2.15, "work_function_eV": 4.49, "tensile_surface_stress_averaged_over_directions_N_per_m": 1.5, "outer_atoms_move_out_from_slab_middle_A": {"Pt": -0.16}}, "ground_state": {"method": "r²SCAN", "program": "dft", "energy_above_hull_meV_per_atom": 0, "magnetic_order": "none"}, "notes_on_the_results": {"notes": ["Another cut of this face gives 2.2 J/m², as the mean of its two sides."]}, "run_times": {"this_property": ["The learned potential PET-OMat, first guess at the structure, which DFT may not use (4 atoms): 8 s on 4 vCPUs (Intel Xeon).", "The learned potential PET-OMat, screening and relaxations of candidate slabs, 3 runs (at most 112 atoms): from 23 s (1 face) to 93 s (8 faces) on 16 vCPUs (AMD EPYC), summing to 2.7 min.", "r²SCAN relaxation in a fixed cell, 5 runs (cell with vacuum): from 19 s (28 atoms, 49 k-points, 4 steps) to 62 s (32 atoms, 49 k-points, 5 steps) on 16 vCPUs (AMD EPYC), summing to 3.4 min.", "r²SCAN single point, 4 runs (cell with vacuum): from 20 s (28 atoms, 100 k-points) to 2.1 min (48 atoms, 70 k-points) on 16 vCPUs (AMD EPYC), summing to 4.1 min.", "r²SCAN single point, 6 runs: from 14 s (4 atoms, 3,332 k-points) to 45 s (8 atoms, 1,680 k-points) on 4 vCPUs (AMD EPYC), summing to 3.0 min.", "Together these used 2.9 vCPU-hours.", "These runs were for 5 cuts of its faces together."]}}